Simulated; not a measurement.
{"formula": "Sc2(CN2)3", "space_group": "C2/m", "property": "electric field gradients and quadrupole couplings", "method": {"name": "r²SCAN", "program": "dft", "known_error": "In our tests on 74 crystals, 83 quadrupole couplings of various elements lay typically 10% from the measured ones, and within 25% four times in five, though small ones can be far off."}, "notes": ["The gradients are for atoms at rest. Vzz is the tensor's principal value of largest size. A coupling is the size of eQVzz/h, for the isotope's tabulated quadrupole moment Q (Stone, IAEA, INDC(NDS)-0833, 2021). A site's number counts its element's sites in the structure's order.", "The remaining notes are on the crystal's structure and ground state.", "The gap in r²SCAN is typically 20 to 30% too narrow, by our tests."], "caution": "Some of these results are doubtful; see the notes after them.", "values": {"sites": {"Sc": {"Vzz_1e21_V_per_m2": -0.96, "asymmetry": 0.25, "Vzz_axis": "towards a neighbouring N", "isotope": "45Sc", "quadrupole_coupling_size_MHz": 5.1, "highest_NQR_line_MHz": 1.09}, "C1": {"Vzz_1e21_V_per_m2": -4.13, "asymmetry": 0.43}, "C2": {"Vzz_1e21_V_per_m2": -4.2, "asymmetry": 0.32}, "N1": {"Vzz_1e21_V_per_m2": -1.77, "asymmetry": 0.63, "isotope": "14N", "quadrupole_coupling_size_MHz": 0.877, "highest_NQR_line_MHz": 0.796}, "N2": {"Vzz_1e21_V_per_m2": 2.14, "asymmetry": 0.86, "isotope": "14N", "quadrupole_coupling_size_MHz": 1.06, "highest_NQR_line_MHz": 1.02}, "N3": {"Vzz_1e21_V_per_m2": -0.88, "asymmetry": 0.27, "isotope": "14N", "quadrupole_coupling_size_MHz": 0.435, "highest_NQR_line_MHz": 0.356}}}, "structure": {"cell": {"a": 13.624, "b": 3.507, "c": 5.061, "beta": 95.84}, "sites": [["Sc", "4i", 0.1331, 0, 0.5651], ["C", "2a", 0, 0, 0], ["C", "4i", 0.3287, 0, 0.9074], ["N", "4i", 0.0131, 0, 0.2424], ["N", "4i", 0.3087, 0, 0.6628], ["N", "4i", 0.3449, 0, 0.1455]], "relaxed_in": "r²SCAN", "starting_structure": "a calculated one from the Alexandria database"}, "ground_state": {"method": "r²SCAN", "program": "dft", "energy_above_hull_meV_per_atom": 66, "magnetic_order": "none"}, "notes_on_the_results": {"notes": ["Where the asymmetry is near 1, Vzz's sign and axis say little.", "The remaining notes are on the crystal's structure and ground state.", "The crystal lies 66 meV per atom above another structure of this formula, one from the Materials Project in space group R-3c."]}, "run_times": {"this_property": ["r²SCAN single point with electric field gradients (11 atoms, 360 k-points): 12 s on 4 vCPUs (AMD EPYC)."]}}